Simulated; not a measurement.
{"formula": "La3CrN5", "space_group": "I4/mcm", "property": "relaxed structure and formation energy", "method": {"name": "r²SCAN", "program": "dft", "known_error": "On compounds other than oxides and halides in our tests, it missed measured formation enthalpies by 0.06 eV per atom and volumes by 1.6% on average. Its competing phases and elements may have used one too. Put on one zero, their energies agreed within 0.13 meV per atom in nine of ten, but about one magnetic run in fifty ended in another state."}, "notes": ["The hull is built from a list of measured and predicted phases of these elements, in the same method. Most of those were relaxed by a learned potential and then loosely by DFT, which in a few left the potential's cell as it was.", "In our tests the cohesive energies of 22 transition metals missed by 0.4 eV per atom on average, and a compound carries its elements' errors in proportion.", "A label such as La1 counts that element's sites, in the structure's order.", "Our list of phases has no other structure of this formula, so none was compared."], "caution": "Some of these results are doubtful; see the notes after them.", "structure": {"cell": {"a": 6.866, "c": 11.27}, "sites": [["La", "4a", 0, 0, 0.25], ["La", "8h", 0.1749, 0.6749, 0], ["Cr", "4b", 0, 0.5, 0.25], ["N", "4c", 0, 0, 0], ["N", "16l", 0.1412, 0.6412, 0.3428]], "relaxed_in": "r²SCAN", "before_relaxation": {"source": "a calculated one from the Alexandria database", "space_group": "I4/mcm", "cell": {"a": 6.875, "c": 11.315}, "sites": [["La", "4a", 0, 0, 0.25], ["La", "8h", 0.175, 0.675, 0], ["Cr", "4b", 0, 0.5, 0.25], ["N", "4c", 0, 0, 0], ["N", "16l", 0.1425, 0.6425, 0.3435]]}}, "values": {"formation_energy_eV_per_atom": -1.403, "energy_above_hull_meV_per_atom": 0, "cohesive_energy_eV_per_atom": 5.76, "band_gap_eV": 0.7, "gap_is_direct": false, "least_direct_gap_eV": 0.74, "density_g_per_cm3": 6.74, "volume_Å3_per_atom": 14.76, "magnetic_order": "none", "dimensions_of_bonding": 3, "is_polar": false, "nearest_neighbours_Å": {"Cr–N": 1.72, "La–N": 2.52}, "neighbours": {"La1": "10 N (2 at 2.82 and 8 at 2.85 Å), 4 Cr at 3.43 Å and 8 La at 3.79 Å", "La2": "8 N (2 at 2.52, 2 at 2.53 and 4 at 2.81 Å), 2 Cr at 3.29 Å and 9 La (1 at 3.40, 4 at 3.58 and 4 at 3.79 Å)", "Cr": "4 N at 1.72 Å and 8 La (4 at 3.29 and 4 at 3.43 Å) [CrN₄ tetrahedron, angles 105 to 112°]", "N1": "6 La (4 at 2.53 and 2 at 2.82 Å)", "N2": "1 Cr at 1.72 Å and 5 La (1 at 2.52, 2 at 2.81 and 2 at 2.85 Å)"}, "lowest_mixture_of_other_formulas": [{"formula": "La2CrN4", "space_group": "Pnma", "share_of_atoms": 0.778, "formation_energy_eV_per_atom": -1.357, "structure_is_from": "Alexandria"}, {"formula": "LaN", "space_group": "I4mm", "share_of_atoms": 0.222, "formation_energy_eV_per_atom": -1.531, "structure_is_from": "our own calculations"}], "energy_above_that_mixture_meV_per_atom": -8}, "notes_on_the_results": {"notes": ["A learned potential took the relaxation's first steps, and DFT finished it. Its relaxation looked for no distortion of lower symmetry, except any that an order of spins or orbitals brings. A separate calculation of its harmonic phonons, in the same method, gave an imaginary mode. That may mean that the crystal would distort at 0 K. These values are for the structure as given.", "With a gap as narrow as this crystal's, r²SCAN can put the wrong valley lowest, as it does in Ge.", "Through its 10 N, La1 shares faces with 8 La, edges with 4 La and 4 Cr, and corners with 10 La. Through its 8 N, La2 shares faces with 9 La, edges with 2 Cr, and corners with 6 La and 2 Cr. Through its 4 N, Cr shares edges with 8 La, and corners with 4 La.", "The formation energy is relative to double hcp La, antiferromagnetic bcc Cr and N₂ molecules.", "The LaN in the mixture lies 12 meV per atom below a measured form, which is in space group Fm-3m (COD 1537959).", "The relaxed crystal is itself among the listed phases, one from Alexandria.", "No lower state came from starting with parallel spins.", "The band gap is indirect, from the zone-boundary point k = (0, 0, 1) to a point near k = (0, 0, 0.57). At their nearest, the two edges' k-points lie 0.24 Å⁻¹ apart. The least direct gap lies at a point near k = (0, 0, 0.67). Here k is in the reciprocal axes of the conventional cell.", "At its size, the gap in r²SCAN is typically 20 to 40% too narrow, by our tests, and can be under half the real one."]}, "run_times": {"relaxation_and_ground_state": ["The learned potential PET-OMat, first guess at the structure, which DFT may not use (18 atoms): 11 s on 4 vCPUs (AMD EPYC).", "r²SCAN single point, 5 runs (18 atoms): from 18 s (32 k-points, spin-polarised) to 35 s (75 k-points, light settings) on 4 vCPUs, summing to 2.0 min.", "r²SCAN relaxation (18 atoms, 75 k-points, 6 steps): 9 s on 16 vCPUs (AMD EPYC).", "r²SCAN single point with band energies (18 atoms, 5×5×5 k-mesh, bands at 62 k-points): 13 s on 16 vCPUs (AMD EPYC).", "r²SCAN single point with band energies (18 atoms, 5×5×5 k-mesh, bands at 14 k-points): 16 s on 4 vCPUs (AMD EPYC).", "Together these used 16 vCPU-minutes."]}}